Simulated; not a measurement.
{"formula": "Fe3PtN", "space_group": "Pm-3m", "property": "relaxed structure and formation energy", "method": {"name": "r²SCAN", "program": "dft", "known_error": "On magnetic metals in our tests, it missed measured formation enthalpies by 0.08 eV per atom and volumes by 2% on average."}, "notes": ["A learned potential took the relaxation's first steps, and DFT finished it. No distortion of lower symmetry was looked for, except any that an order of spins or orbitals brings, so the crystal may be unstable against one.", "The values with spin–orbit coupling rest on a further run, with no atom moved and the spins started along c. All the others leave it out.", "The hull is built from a list of measured and predicted phases of these elements, in the same method. Most of those were relaxed by a learned potential and then loosely by DFT, which in a few left the potential's cell as it was.", "In our tests the cohesive energies of 22 transition metals missed by 0.4 eV per atom on average, and a compound carries its elements' errors in proportion.", "The states at the Fermi level are averaged over about 0.1 eV.", "The formation energy is relative to ferromagnetic bcc Fe, fcc Pt and N₂ molecules.", "Our list of phases has no other structure of this formula, so none was compared.", "r²SCAN can give a metal moments that are too large, or that the real one lacks, and can choose the wrong order."], "values": {"formation_energy_eV_per_atom": -0.219, "energy_above_hull_meV_per_atom": 0, "cohesive_energy_eV_per_atom": 5.11, "band_gap_eV": 0.0, "states_at_fermi_level_per_eV_per_atom": 0.66, "unenhanced_sommerfeld_coefficient_mJ_per_K2_per_mol_of_atoms": 1.56, "density_g_per_cm3": 10.99, "volume_Å3_per_atom": 11.38, "magnetic_order": "ferromagnetic", "kind_of_order_is_decided_in_this_method": true, "net_moment_μB_per_formula_unit": 8.73, "formation_energy_with_spin_orbit_eV_per_atom": -0.21, "band_gap_with_spin_orbit_eV": 0.0, "states_at_fermi_level_with_spin_orbit_per_eV_per_atom": 0.65, "dimensions_of_bonding": 3, "is_polar": false, "nearest_neighbours_Å": {"Fe–N": 1.92, "Fe–Pt": 2.72}, "neighbours": {"Fe": "2 N at 1.92 Å (180° apart), 8 Fe at 2.72 Å and 4 Pt at 2.72 Å", "Pt": "12 Fe at 2.72 Å [cuboctahedron]", "N": "6 Fe at 1.92 Å [NFe₆ octahedron]"}, "shortest_distances_of_other_pairs_Å": {"Pt–Pt": 3.85}, "lowest_mixture_of_other_formulas": [{"formula": "FeN", "space_group": "F-43m", "share_of_atoms": 0.4, "formation_energy_eV_per_atom": -0.15, "structure_is_from": "the Materials Project"}, {"formula": "Fe3Pt", "space_group": "Pm-3n", "share_of_atoms": 0.4, "formation_energy_eV_per_atom": -0.207, "structure_is_from": "Alexandria"}, {"formula": "FePt", "space_group": "P4/mmm", "share_of_atoms": 0.2, "formation_energy_eV_per_atom": -0.341, "structure_is_from": "the Materials Project"}], "energy_above_that_mixture_meV_per_atom": -8}, "measured": ["Measured: saturation moment per atom 1.55 μB.", "Measured: saturation moment per atom 1.58 μB (fcc)."], "structure": {"cell": {"a": 3.846}, "sites": [["Fe", "3c", 0, 0.5, 0.5], ["Pt", "1a", 0, 0, 0], ["N", "1b", 0.5, 0.5, 0.5]], "relaxed_in": "r²SCAN", "before_relaxation": {"source": "a calculated one from the Materials Project", "space_group": "Pm-3m", "cell": {"a": 3.849}, "sites": [["Fe", "3c", 0, 0.5, 0.5], ["Pt", "1a", 0, 0, 0], ["N", "1b", 0.5, 0.5, 0.5]]}}, "notes_on_the_results": {"notes": ["The Fe₃Pt in the mixture lies 52 meV per atom below a measured form, which is in space group Pm-3m (COD 1523353).", "The relaxed crystal is itself among the listed phases, one from the Materials Project, and the Materials Project or the COD lists a sample in its space group."]}, "run_times": {"relaxation_and_ground_state": ["r²SCAN single point, 11 runs: from 5 s (5 atoms, 686 k-points, light settings) to 48 s (10 atoms, 432 k-points, spin-polarised, light settings) on 4 vCPUs (Intel Xeon), summing to 3.9 min.", "r²SCAN single point, 4 runs (spin-polarised): from 17 s (20 atoms, 256 k-points, light settings) to 32 s (20 atoms, 400 k-points) on 16 vCPUs, summing to 96 s.", "r²SCAN relaxation (5 atoms, 686 k-points, spin-polarised, 5 steps): 45 s on 4 vCPUs (Intel Xeon).", "r²SCAN relaxation, 3 runs (spin-polarised): from 51 s (10 atoms, 7×7×7 k-mesh, 8 steps) to 2.7 min (20 atoms, 200 k-points, 9 steps) on 16 vCPUs (AMD EPYC), summing to 4.4 min.", "r²SCAN single point with band energies (5 atoms, 1,458 k-points, bands at 140 k-points, spin-polarised): 31 s on 4 vCPUs (Intel Xeon).", "r²SCAN single point with density of states (5 atoms, 500 k-points, 4,000-point k-mesh for the density of states, spin-polarised): 20 s on 4 vCPUs (Intel Xeon).", "r²SCAN+SOC single point with density of states (5 atoms, 500 k-points, 4,000-point k-mesh for the density of states): 56 s on 16 vCPUs (AMD EPYC).", "Together these used 2.2 vCPU-hours."]}}